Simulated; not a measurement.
{"formula": "FeVF6", "space_group": "R-3", "property": "refractive index and optical absorption", "method": {"name": "r²SCAN+U by independent particles, moved to HSE06's gap, without excitons, local fields, phonons or spin–orbit coupling", "program": "dft", "known_error": "We have no test on magnets, and in our tests on 54 other crystals with direct gaps over 1.2 eV, it missed the refractive index measured below the gap by 3% on average."}, "notes": ["In a magnet one shift for all transitions is crude, and those within an ion's own shell, which colour many such crystals, are missing.", "The onsets share the error of HSE06's gap. In our tests on 44 magnetic insulators of 3d metals, HSE06 missed the measured gap, mostly an edge of absorption, by 0.7 eV on average, and was usually too wide.", "Coordinates of k are in the reciprocal axes of the conventional cell.", "The remaining notes are on the crystal's structure and ground state.", "In our tests on five chlorides and bromides, the gap in r²SCAN with a U was up to 1.5 eV too narrow. We have tested no fluoride, whose gap may be several eV too narrow.", "r²SCAN+U can choose the wrong magnetic order, or give one to a crystal that really has none.", "With a U, an order of the d orbitals can distort a crystal far more than it really does."], "structure": {"cell": {"a": 5.074, "c": 13.466}, "sites": [["Fe", "3a", 0, 0, 0], ["V", "3b", 0, 0, 0.5], ["F", "18f", 0.0014, 0.3843, 0.25]], "relaxed_in": "r²SCAN+U (U = 2.5 eV on Fe and 1 eV on V)", "starting_structure": "a calculated one from the Open Quantum Materials Database"}, "values": {"refractive_index_at_long_wavelengths": 1.67, "electronic_permittivity": 2.78, "refractive_index_at_589_nm": 1.78, "refractive_index_at_589_nm_by_polarisation": {"across c": 1.77, "along c": 1.8}, "birefringence_at_long_wavelengths": 0.019, "birefringence_at_589_nm": 0.028, "abbe_number": null, "onset_of_direct_absorption_at_1_per_μm_eV": 2.7, "onset_above_band_gap_eV": 0.17, "onset_of_direct_absorption_at_10_per_μm_eV": 2.77, "direct_absorption_at_589_nm_per_μm": 0, "efficiency_of_an_ideal_solar_cell_0.5_μm_thick_by_direct_absorption_percent": 7.5}, "ground_state": {"method": "r²SCAN+U", "program": "dft", "energy_above_hull_meV_per_atom": 1, "magnetic_order": "ferrimagnetic"}, "notes_on_the_results": {"notes": ["Every transition is moved up by 1.29 eV, which makes the least direct gap 2.68 eV, as in HSE06. The band gap in HSE06 is 2.52 eV, and without phonons nothing is absorbed between the two.", "The transition across r²SCAN+U's least direct gap, at the zone-boundary point k = (0, 0.5, 1), is forbidden or nearly so: its Kane energy 2|p|²/m is under 0.01 eV. No transition at that point up to 3.0 eV higher has a mean Kane energy of 1 eV. But absorption is strong just above that gap, so the transition across the least direct gap doesn't describe the edge.", "The polarisations' onsets lie close together: their spread, from where one reaches 1 per μm to where all do, is 0.01 eV.", "Up to 10 eV, the mean ε₂, smoothed by 0.1 eV, has 5 peaks, of which the lowest in energy and the most prominent are 3.3 at 2.9 eV, 2.1 at 3.9 eV, 2.2 at 6.4 eV and 4.0 at 9.3 eV.", "The mean index rises by 0.2148 from 656 to 486 nm, for an Abbe number of 3.6, which doesn't count, since the crystal absorbs at or near those wavelengths.", "Sunlight (AM1.5G) offers 5.9 mA/cm² above the band gap of 2.52 eV, of which a film 500 nm thick on a mirror, with no reflection at its front, absorbs 3.7 by direct transitions. With only the radiative loss of a perfect absorber with that gap, a film's efficiency would be 7.5%.", "The remaining notes are on the crystal's structure and ground state.", "The crystal's relaxation began in space group Fm-3m with 8 atoms in the primitive cell, and didn't keep that symmetry."]}, "run_times": {"this_property": ["HSE06 single point (8 atoms, 4×4×4 k-mesh, spin-polarised): 19 s on 16 vCPUs (AMD EPYC).", "r²SCAN+U single point with independent-particle optics (8 atoms, 448 k-points, 70 bands, k·p interpolation between the k-points, spin-polarised): 36 s on 16 vCPUs (AMD EPYC).", "r²SCAN+U single point with independent-particle optics (8 atoms, 448 k-points, 1 k-point for the optics, 21 empty bands, spin-polarised): 45 s on 16 vCPUs (AMD EPYC).", "Together these used 27 vCPU-minutes."]}}